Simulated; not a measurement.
{"formula": "Cs3MnO3", "space_group": "P-1", "property": "orbital make-up of the electronic states", "method": {"name": "r²SCAN+U (U = 1.7 eV on Mn), with Löwdin's projections of the states", "program": "our DFT code", "known_error": "In our tests on eleven compounds of Cr to Ni, VASP's U, which acts on other orbitals than our DFT code's, gave the d states 1 to 9 points more of the valence edge, in one made the lowest empty state another band's, and moved the d states' centre up by up to 0.4 eV and the anion's p down by up to 0.6 in the five where those were compared, while another choice of orbitals often changes a share by 10 to 60% of itself."}, "notes": ["Our DFT code projects the states on free atoms' orbitals, made orthogonal by Löwdin's method, and our own script averages over energy, so counts and shares are approximate.", "A shell's centre is the mean energy of the middle 80% of its filled states, over all its element's atoms, and its marks are the means around their 10% and 90% points. Its count includes its share of the bonds, so a formally empty shell has one too.", "What a shell has below the lowest energy that is counted, as in the 2s bands of N, O and F, is left out, so its count can be short.", "Energies are from the valence-band top, and states are counted down to −12 eV, or −17 for Cs 5p. A shell may have gaps between its marks, so its centre is a mean and needn't be a level. Weight in a distant band can pull a mark far out, and the centre too.", "The U lowers the filled states of the shell that it acts on and raises the empty ones, so these figures depend on its size.", "The shares of the highest filled and the lowest empty state are means over any states that are degenerate with them. Those within 0.3 eV can differ, since a flatter band nearby can outweigh that state.", "The rest of the states lies in shells that aren't named, such as most elements' outer s, or in no orbital, as between the atoms. Most metals' empty p shells aren't projected on, so their neighbours' counts and shares take in part of that weight.", "The empty d shell of Cs isn't projected on, so the other atoms' shares take in part of that weight.", "These states are calculated without spin–orbit coupling, which would split Cs 5p.", "The remaining notes are on the crystal's structure and ground state.", "In our tests on oxides, the gap in r²SCAN with a U missed measured ones by 0.5 eV on average, and was about as often too wide as too narrow.", "r²SCAN+U can choose the wrong magnetic order, or give one to a crystal that really has none."], "caution": "The crystal's structure or ground state is in some doubt; see the notes after the results.", "structure": {"cell": {"a": 6.985, "b": 7.404, "c": 7.367, "alpha": 78.3, "beta": 63.3, "gamma": 89.5}, "sites": [["Cs", "2i", 0.0098, 0.1581, 0.1455], ["Cs", "2i", 0.432, 0.9542, 0.2912], ["Cs", "2i", 0.4607, 0.5345, 0.7484], ["Mn", "2i", 0.006, 0.6476, 0.3392], ["O", "2i", 0.141, 0.5998, 0.5243], ["O", "2i", 0.2219, 0.2292, 0.6764], ["O", "2i", 0.2382, 0.7759, 0.0948]], "relaxed_in": "r²SCAN+U (U = 1.7 eV on Mn)", "starting_structure": "a calculated one from the Open Quantum Materials Database"}, "values": {"filled_shells": {"Cs 5p": {"electrons_per_atom": 5.9, "centre_eV": -8.85, "lower_mark_eV": -9.7, "upper_mark_eV": -8.1}, "Mn 3d": {"electrons_per_atom": 5.0, "centre_eV": -3.08, "lower_mark_eV": -4.6, "upper_mark_eV": -0.3}, "O 2p": {"electrons_per_atom": 5.2, "centre_eV": -2.1, "lower_mark_eV": -4.1, "upper_mark_eV": -0.5}}, "shares_within_0.3_eV_of_the_valence_band_top_percent": {"O 2p": 64, "Mn 3d": 29, "the rest": 6}, "shares_within_0.3_eV_of_the_conduction_band_bottom_percent": {"Mn 3d": 45, "O 2p": 38, "the rest": 18}, "shares_of_the_highest_filled_state_percent": {"O 2p": 66, "Mn 3d": 29, "the rest": 5}, "shares_of_the_lowest_empty_state_percent": {"Mn 3d": 43, "O 2p": 33, "the rest": 24}}, "ground_state": {"method": "r²SCAN+U", "program": "our DFT code", "energy_above_hull_meV_per_atom": 0, "magnetic_order": "antiferromagnetic"}, "notes_on_the_results": {"notes": ["The highest energy at which Cs 5p holds most of the states is −7.94 eV, and the next band begins 3.10 eV above that.", "The remaining notes are on the crystal's structure and ground state.", "The electrons with a U may settle in several states, and this is the lowest that a search found in this cell."]}, "run_times": {"this_property": ["Our DFT code, r²SCAN+U single point with density of states (14 atoms, 4×4×4 k-mesh, 648-point k-mesh for the density of states, spin-polarised): 4.5 min on 16 vCPUs (AMD EPYC)."]}}